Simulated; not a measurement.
{"formula": "ZrMo2O8", "space_group": "C2/m", "property": "point defect", "of": {"defect": "Eu on Zr's site"}, "method": {"name": "r²SCAN+rVV10 supercell at one k-point, searched from several starting structures in PBEsol, corrected for its size, and set against HSE06's band edges", "program": "VASP 6.6.1, with our DFT code for the band edges and the permittivity, and pydefect 0.10.1 for the correction", "known_error": "Levels of a 4f shell weren't checked against measurement, but in r²SCAN Eu's lay 1.1 and 2.9 eV nearer the valence band, in two crystals, than an empirical model of spectra puts them; formation energies were 0.5 eV off for Schottky and Frenkel pairs, nearly all in halides, and a like calculation of neutral oxygen vacancies was 0.8 eV off."}, "notes": ["Charges from +1 to −3 were calculated, in a supercell of 66 atoms whose images lie 9.7 Å apart. There, at one mean-value k-point, away from Γ, VASP relaxed 21 defect structures with PBEsol, and then, with r²SCAN+rVV10, the best at each charge that the defect held. A relaxation stops, often at its first step in the second functional, once it is predicted to gain under 4 meV more in the first or 8 meV in the second, and that gain is counted. One that runs out of steps may have up to 50 meV left. The size correction (after Kumagai and Oba) uses a static permittivity of 10 to 24 by axis.", "Where Eu has a partly filled d or f shell, its levels are less sure, since r²SCAN misplaces such a shell. Spin–orbit coupling is left out, though it is strong in the f shell of Eu.", "Each charge's spin was set by Hund's rule. Only the nearest neighbours are listed, so longer bonds may be left out.", "The remaining notes are on the crystal's structure and ground state.", "In a wide-gap oxide of Ti, V, Nb, Ta, Mo or W, the gap in r²SCAN+rVV10 is typically 0 to 15% below the measured edge of absorption, by our tests."], "caution": "Some of these results are doubtful; see the notes after them.", "structure": {"cell": {"a": 9.713, "b": 6.024, "c": 5.383, "beta": 94.35}, "sites": [["Zr", "2a", 0, 0, 0], ["Mo", "4i", 0.3452, 0, 0.3172], ["O", "4i", 0.1612, 0, 0.284], ["O", "4i", 0.3882, 0, 0.6325], ["O", "8j", 0.107, 0.2446, 0.8243]], "relaxed_in": "r²SCAN+rVV10", "starting_structure": "a calculated one from the Materials Project"}, "values": {"stable_charges": null, "transition_levels": null, "formation_energy_with_fermi_level_at_valence_band_top_eV": null, "formation_energy_with_fermi_level_in_mid_gap_eV": null}, "ground_state": {"method": "r²SCAN+rVV10", "program": "our DFT code", "energy_above_hull_meV_per_atom": 26, "magnetic_order": "none"}, "notes_on_the_results": {"notes": ["The band edges are HSE06's, by our DFT code, 4.3 eV apart. Aligned by the mean electrostatic potential, HSE06's valence-band top lies 0.64 eV below r²SCAN+rVV10's, and its conduction-band bottom 0.34 eV above r²SCAN+rVV10's, whose gap is 3.30 eV with the supercell's settings. Unless it is said below, a deep level stays put while those edges move, so its depth changes by that edge's shift.", "The defect's levels aren't settled, since at a charge of −2 a run didn't finish or didn't settle.", "The study goes on without counting those runs of the defect, so none of the numbers below is settled. That leaves no calculated state at a charge of −2, though one there may be stable. It may lie far lower, so any formation energy below may be far too high, and any charge beyond those that were calculated is a guess. As the Fermi level rises through the gap, the defect's charge goes from 0 to −1. (0/−1) lies 0.82 eV above the valence-band top and 3.46 eV below the conduction-band bottom.", "At a charge of −1, with six unpaired electrons and 98% of the atoms' spin on one Eu, it has 6 O at 2.24 to 2.31 Å, where Zr had 6 O at 2.07 to 2.10 Å. At a charge of 0, with five unpaired electrons and 84% of the atoms' spin on one Eu, it has 6 O at 2.21 to 2.27 Å, where Zr had 6 O at 2.07 to 2.10 Å.", "Formation energy, not settled: 1.22 eV with the Fermi level in mid-gap (2.54 eV at the valence-band top and −0.92 eV at the conduction-band bottom), under the conditions of growth that favour the defect most, with chemical potentials, counted from the elements at 0 K, of −7.52 eV for Eu and −9.20 eV for Zr, in equilibrium with O₂ gas at 1000 K and 1 bar, solid MoO₃ and solid Eu₂Mo₃O₁₂ from the Materials Project. Where the energy is below zero, the defect would form until it had moved the Fermi level. These energies put the crystal 20 meV per atom above its competing phases of other formulas, which is within the functional's error, so it is taken as level with them, which narrows the chemical potentials' range or fixes them.", "At a charge of 0 the defect can capture an electron from the conduction-band bottom, which frees 3.46 eV. Its luminescence isn't settled, since its levels aren't, so these numbers are only for information. The atoms then move, by 1.1 amu^½ Å in mass-weighted distance, and give 0.41 eV to phonons, so the emission peaks at 3.06 eV. Of that relaxation, 0.28 eV is the correction for the cell's size, mostly for the ions' polarisation beyond it. The motion and its forces are only those within the cell. By the forces that set off that motion, the phonons' mean energy is 93 meV, and so the Huang–Rhys factor is 4.4. That makes the band 0.46 eV wide at half its height in the cold, and 0.47 eV at 300 K. The two states' parabolas cross 5.8 eV up, which is the classical barrier to capture without light. Any error in HSE06's gap passes into these energies.", "These further numbers aren't settled. A state at a charge of −3 isn't counted, since some of the charge is in a band. If it is counted, then by r²SCAN+rVV10's own states, at +1, 0, −1 and −3, (−1/−3) lies 0.27 eV below the conduction-band bottom. A carrier in a wide orbital is counted from its band edge there, and moves with it from r²SCAN to HSE06. The energy of so spread an electron depends on the cell. At its one k-point, the perfect crystal's lowest empty level lies 0.20 eV above the conduction-band bottom.", "The remaining notes are on the crystal's structure and ground state.", "The crystal's relaxation moved far from the starting structure.", "The crystal lies 26 meV per atom above another structure of this formula, a measured one (COD 1540280) in space group C2/c."]}, "run_times": {"this_property": ["Our DFT code, r²SCAN single point, 2 runs (11 atoms): 8 s (72 k-points) and 14 s (240 k-points) on 4 vCPUs (AMD EPYC).", "Our DFT code, r²SCAN single point with band energies (11 atoms, 72 k-points, bands at 123 k-points): 7 s on 16 vCPUs (AMD EPYC).", "Our DFT code, r²SCAN single point with band energies, 2 runs (11 atoms): 8 s (135 k-points, bands at 4 k-points) and 9 s (72 k-points, bands at 19 k-points) on 4 vCPUs (AMD EPYC).", "Our DFT code, HSE06 single point with band energies (11 atoms, 36 k-points, bands at 5 k-points): 49 s on 16 vCPUs (AMD EPYC).", "Our DFT code, r²SCAN DFPT Γ-point phonons, permittivity and Born charges with their ground state (11 atoms, 72 k-points, further k-points of its own for the field's response): 19 s on 16 vCPUs (AMD EPYC).", "pydefect, finite-size charge corrections, 23 runs: 2 to 3 s each on 4 vCPUs, summing to 52 s.", "Its runs, timed or not, include those on the perfect crystal, and any on an element, but not those behind its hull of competing phases."]}}